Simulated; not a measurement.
{"formula": "AgTa2F12", "space_group": "P-1", "property": "relaxed structure and formation energy", "method": {"name": "r²SCAN+rVV10", "program": "dft", "known_error": "On layered crystals in our tests, it missed measured formation enthalpies by 0.08 eV per atom and volumes by 1.9% on average; but in 131 F-rich crystals, r²SCAN+rVV10, mostly without a U, made every volume smaller than the measured one, by 6% on average. Its competing phases and elements may have used any of our builds. Put on one zero, their energies agreed within 0.13 meV per atom in nine of ten, but about one magnetic run in fifty ended in another state."}, "notes": ["The values with spin–orbit coupling rest on a further run, with no atom moved and the spins started along c. All the others leave it out.", "The hull is built from a list of measured and predicted phases of these elements, in the same method. Most of those were relaxed by a learned potential and then loosely by DFT, which in a few left the potential's cell as it was.", "In our tests the cohesive energies of 22 transition metals missed by 0.4 eV per atom on average, and a compound carries its elements' errors in proportion.", "A label such as F1 counts that element's sites, in the structure's order.", "The formation energy is relative to fcc Ag, bcc Ta and F₂ molecules.", "Our list of phases has no other structure of this formula, so none was compared.", "Without a U, the gap in r²SCAN+rVV10 of a compound with moments on an open d shell can be several times too narrow.", "r²SCAN+rVV10 can choose the wrong magnetic order, or give one to a crystal that really has none."], "caution": "Some of these results are doubtful; see the notes after them.", "structure": {"cell": {"a": 4.975, "b": 5.417, "c": 8.782, "alpha": 76.56, "beta": 88.6, "gamma": 65.64}, "sites": [["Ag", "1a", 0, 0, 0], ["Ta", "2i", 0.2335, 0.5262, 0.7218], ["F", "2i", 0.1669, 0.2461, 0.2743], ["F", "2i", 0.1995, 0.2797, 0.9253], ["F", "2i", 0.1799, 0.2804, 0.6237], ["F", "2i", 0.2893, 0.7417, 0.8663], ["F", "2i", 0.2972, 0.7504, 0.545], ["F", "2i", 0.3525, 0.6907, 0.2242]], "relaxed_in": "r²SCAN+rVV10", "before_relaxation": {"source": "a measured one from the Crystallography Open Database", "space_group": "P-1", "cell": {"a": 5.198, "b": 5.508, "c": 9.044, "alpha": 75.9, "beta": 88.47, "gamma": 62.94}, "sites": [["Ag", "1a", 0, 0, 0], ["Ta", "2i", 0.2237, 0.5109, 0.7306], ["F", "2i", 0.1763, 0.2658, 0.2775], ["F", "2i", 0.1814, 0.258, 0.919], ["F", "2i", 0.2008, 0.2704, 0.6288], ["F", "2i", 0.2429, 0.73, 0.8695], ["F", "2i", 0.2823, 0.7349, 0.564], ["F", "2i", 0.372, 0.7144, 0.2028]]}}, "values": {"formation_energy_eV_per_atom": -3.067, "energy_above_hull_meV_per_atom": 0, "cohesive_energy_eV_per_atom": 5.1, "band_gap_eV": 1.27, "gap_is_direct": true, "least_direct_gap_eV": 1.27, "density_g_per_cm3": 5.54, "volume_Å3_per_atom": 13.93, "magnetic_order": "ferromagnetic", "kind_of_order_is_decided_in_this_method": false, "net_moment_μB_per_formula_unit": 1.0, "formation_energy_with_spin_orbit_eV_per_atom": -3.066, "band_gap_with_spin_orbit_eV": 1.26, "dimensions_of_bonding": 2, "is_polar": false, "nearest_neighbours_Å": {"Ta–F": 1.84, "Ag–F": 2.1}, "neighbours": {"Ag": "6 F (2 at 2.10, 2 at 2.11 and 2 at 2.44 Å) [AgF₆ octahedron, uneven bonds, angles 82 to 98°]", "Ta": "6 F at 1.84 to 2.02 Å [TaF₆ octahedron, angles 82 to 97°]", "F1, F3 and F5": "1 Ta at 1.84 to 1.87 Å", "F2 and F4": "1 Ta at 2.01 to 2.02 Å and 1 Ag at 2.10 to 2.11 Å (Ta–F–Ag 133 to 137°)", "F6": "1 Ta at 1.91 Å and 1 Ag at 2.44 Å (Ta–F–Ag 141°)"}, "shortest_distances_of_other_pairs_Å": {"Ag–Ta": 3.77}, "lowest_mixture_of_other_formulas": [{"formula": "TaF5", "space_group": "C2/m", "share_of_atoms": 0.8, "formation_energy_eV_per_atom": -3.488, "structure_is_from": "the Materials Project"}, {"formula": "AgF2", "space_group": "Pbca", "share_of_atoms": 0.2, "formation_energy_eV_per_atom": -1.343, "structure_is_from": "the Materials Project"}], "energy_above_that_mixture_meV_per_atom": -9}, "measured": ["Measured at an unlisted temperature: a = 5.198 Å, b = 5.508 Å, c = 9.044 Å, α = 75.90°, β = 88.47° and γ = 62.94° (Angewandte Chemie (German Edition) 99, 685, 1987; COD 1509318). The relaxed volume is 6.1% smaller. In the measured cell, the relaxed fractional coordinates put every atom within 0.28 Å of its measured place. One Ag atom's 6 nearest F in the measured crystal lie at a mean of 2.15 Å, and in the relaxed one the same atoms lie at a mean of 2.22 Å. Either the calculation or the measurement may be at fault, since published coordinates are often much less sure than the cell.", "Measured: volume 14.84 Å³/atom (diffraction)."], "notes_on_the_results": {"notes": ["DFT reaches this structure both by itself and after a learned potential has taken the relaxation's first steps. No distortion of lower symmetry was looked for, except any that an order of spins or orbitals brings, so the crystal may be unstable against one.", "The lowest orders that were compared lie within 1 meV per magnetic atom of each other, so in this method the crystal would order only below about 10 K, if at all, unless other pairs of spins couple more strongly.", "Its volume ends 6% smaller than in the measured structure from which it began. The calculation leaves out thermal and zero-point expansion.", "Through its 6 F, Ag shares corners with 6 Ta. Through its 6 F, Ta shares corners with 3 Ag.", "The strongest bonds, judged by their lengths, form layers, and the shortest contact between those is F–F at 2.80 Å.", "The magnetic order is undecided, since the lowest states are too close to rank with confidence.", "The band gap is direct, at the zone-boundary point k = (0.5, 0.5, 0.5). Both edges of the gap belong to the minority spin. The conduction bands are as low at a point near k = (0.48, 0.29, 0.02), to within 0.01 eV. Here k is in the reciprocal axes of the conventional cell."]}, "run_times": {"relaxation_and_ground_state": ["r²SCAN+rVV10 single point, 14 runs (spin-polarised): from 5 s (15 atoms, 48 k-points, light settings) to 15 s (30 atoms, 32 k-points, light settings) on 16 vCPUs (AMD EPYC), summing to 2.1 min.", "r²SCAN+rVV10 single point (15 atoms, 48 k-points, light settings): 8 s on 4 vCPUs (AMD EPYC).", "r²SCAN+rVV10 relaxation, 4 runs (spin-polarised): from 11 s (15 atoms, 32 k-points, 7 steps) to 31 s (30 atoms, 108 k-points, 2 steps) on 16 vCPUs (AMD EPYC), summing to 79 s.", "r²SCAN+rVV10 single point with band energies, 3 runs (15 atoms, spin-polarised): from 9 s (30 k-points, bands at 15 k-points) to 26 s (216 k-points, bands at 178 k-points) on 16 vCPUs (AMD EPYC), summing to 51 s.", "r²SCAN+rVV10+SOC single point with band energies (15 atoms, 30 k-points, bands at 15 k-points): 79 s on 16 vCPUs (AMD EPYC).", "Together these used 90 vCPU-minutes."]}}